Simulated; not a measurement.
{"formula": "MnFe2InC", "space_group": "C2/m", "property": "orbital make-up of the electronic states", "method": {"name": "r²SCAN, with Löwdin's projections of the states", "program": "our DFT code", "known_error": "In our tests on 61 crystals, our DFT code and VASP agreed within 0.05 eV on a centre and 1 point on a share nine times in ten, but another choice of orbitals often changes a share by 10 to 60% of itself, and typically moves a centre by 0.1 eV, or by 0.3 for an early metal's d and 0.7 for a metal's p."}, "notes": ["Our DFT code projects the states on free atoms' orbitals, made orthogonal by Löwdin's method, and our own script averages over energy, so counts and shares are approximate.", "A shell's centre is the mean energy of the middle 80% of its filled states, over all its element's atoms, and its marks are the means around their 10% and 90% points. Its count includes its share of the bonds, so a formally empty shell has one too.", "Energies are from the Fermi level, and states are counted down to −12 eV, or −17 for In 5s, In 5p and C 2p. A shell may have gaps between its marks, so its centre is a mean and needn't be a level. Weight in a distant band can pull a mark far out, and the centre too.", "Densities of states are of both spins, and are converged to about 5%, except beside narrow peaks and in dips. Those at the Fermi level are averaged over about 0.1 eV, so beside a steep edge they take in its tail.", "The rest of the states lies in shells that aren't named, such as most elements' outer s, or in no orbital, as between the atoms. Most metals' empty p shells aren't projected on, so their neighbours' counts and shares take in part of that weight.", "These states are calculated without spin–orbit coupling, which would split In 5p.", "The remaining notes are on the crystal's structure and ground state.", "r²SCAN puts the magnetic metals Cr, Fe and Co too low in energy beside many of their compounds, so one that has been made can seem unstable, most of all where that element is among its competing phases.", "r²SCAN can give a metal moments that are too large, or that the real one lacks, and can choose the wrong order."], "structure": {"cell": {"a": 5.741, "b": 5.453, "c": 4.045, "beta": 92.51}, "sites": [["Mn", "2a", 0, 0, 0], ["Fe", "4f", 0.25, 0.25, 0.5], ["In", "2b", 0, 0.5, 0], ["C", "2c", 0, 0, 0.5]], "relaxed_in": "r²SCAN", "starting_structure": "a calculated one from the Alexandria database"}, "values": {"filled_shells": {"Mn 3d": {"electrons_per_atom": 5.6, "centre_eV": -2.7, "lower_mark_eV": -5.1, "upper_mark_eV": -0.8}, "Fe 3d": {"electrons_per_atom": 6.6, "centre_eV": -2.92, "lower_mark_eV": -5.3, "upper_mark_eV": -0.9}, "In 5s": {"electrons_per_atom": 1.3, "centre_eV": -6.8, "lower_mark_eV": -8.3, "upper_mark_eV": -2.6}, "In 5p": {"electrons_per_atom": 2.6, "centre_eV": -3.5, "lower_mark_eV": -7.2, "upper_mark_eV": -1.0}, "C 2p": {"electrons_per_atom": 3.6, "centre_eV": -4.86, "lower_mark_eV": -7.1, "upper_mark_eV": -1.9}}, "states_at_the_fermi_level_per_eV_per_atom": 0.38, "mean_states_per_eV_per_atom_in_ranges_from_the_fermi_level": {"−1.5 to 0 eV": 0.71, "−0.3 to 0 eV": 0.35, "0 to 0.3 eV": 0.4, "0 to 1.5 eV": 0.62}, "shares_at_the_fermi_level_percent": {"Fe 3d": 54, "Mn 3d": 26, "In 5p": 10, "C 2p": 4, "In 5s": 1, "the rest": 6}, "states_at_the_fermi_level_per_eV_per_atom_of_its_element": {"Mn 3d": 0.49, "Fe 3d": 0.51, "In 5s": 0.017, "In 5p": 0.18, "C 2p": 0.074}}, "ground_state": {"method": "r²SCAN", "program": "our DFT code", "energy_above_hull_meV_per_atom": 68, "magnetic_order": "antiferromagnetic"}, "notes_on_the_results": {"notes": ["Within 1.5 eV of the Fermi level the density of states, per eV and atom and averaged over about 0.1 eV, is highest (1.12) at −1.05 eV. It stays above half of that from −1.68 to −0.63 eV, which reaches beyond those 1.5 eV. Within 1.5 eV of the Fermi level it is lowest (0.34) at −0.20 eV.", "The remaining notes are on the crystal's structure and ground state.", "The crystal's relaxation began in space group P4/mmm with 5 atoms in the primitive cell, and didn't keep that symmetry."]}, "run_times": {"this_property": ["Our DFT code, r²SCAN single point with density of states (10 atoms, 648 k-points, 3,584-point k-mesh for the density of states, spin-polarised): 4.7 min on 16 vCPUs (Intel Xeon)."]}}